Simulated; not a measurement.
{"formula": "Bi4Te3Se3", "space_group": "R3m", "property": "Bader charges", "method": {"name": "r²SCAN+rVV10, with Bader's analysis of the density", "program": "our DFT code", "known_error": "In our tests on over 100 crystals, our DFT code's and VASP's mean charges of an element differed by 0.01 e in the median, and by about 0.3 e at most, in perchlorates, where our DFT code's match a calculation with all the electrons."}, "notes": ["Sites are numbered by element in the order of the structure's list, and are given only where an element's atoms differ by 0.05 e or more.", "A Bader charge is not an oxidation state: in a salt it's usually smaller, and in an alloy it also counts how the atoms share the space.", "Our own script averages the atoms' charges, and gives any maximum of the density on a bond between two like atoms of a non-metal or metalloid to those atoms.", "The values leave out spin–orbit coupling.", "The remaining notes are on the crystal's structure and ground state.", "The ground state's two gaps alone don't show whether spin–orbit coupling has inverted the bands.", "Without spin–orbit coupling, the gap in r²SCAN+rVV10 of a compound of Pb, Bi or Po can be far wider than the real one, as it is in PbTe and Bi₂Te₃.", "With spin–orbit coupling a gap in r²SCAN+rVV10 is usually too narrow, unless the bands are inverted, so it needn't be nearer the real one than the gap without."], "structure": {"cell": {"a": 4.264, "c": 60.931}, "sites": [["Bi", "3a", 0, 0, 0], ["Bi", "3a", 0, 0, 0.1012], ["Bi", "3a", 0, 0, 0.4961], ["Bi", "3a", 0, 0, 0.6054], ["Te", "3a", 0, 0, 0.1919], ["Te", "3a", 0, 0, 0.6957], ["Te", "3a", 0, 0, 0.9095], ["Se", "3a", 0, 0, 0.3024], ["Se", "3a", 0, 0, 0.4101], ["Se", "3a", 0, 0, 0.7985]], "relaxed_in": "r²SCAN+rVV10", "starting_structure": "a calculated one from the Materials Project"}, "values": {"mean_charges_e": {"Bi": 0.94, "Te": -0.43, "Se": -0.82}, "charges_of_unlike_sites_e": {"Bi1": 0.87, "Bi2": 1.11, "Bi3": 0.87, "Bi4": 0.89, "Te1": -0.42, "Te2": -0.41, "Te3": -0.46, "Se1": -0.88, "Se2": -0.69, "Se3": -0.89}, "mean_basin_volumes_Å3": {"Bi": 25.7, "Te": 40.6, "Se": 31.8}}, "ground_state": {"method": "r²SCAN+rVV10", "program": "our DFT code", "energy_above_hull_meV_per_atom": 1, "magnetic_order": "none"}, "run_times": {"this_property": ["Our DFT code, r²SCAN+rVV10 single point with Bader charges (10 atoms, 169 k-points): 72 s on 4 vCPUs (Intel Xeon)."]}}